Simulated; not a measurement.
{"property": "adsorption energy", "adsorbate": "OH", "adsorbate_name": "hydroxyl radical", "adsorbate_formula": "HO", "surface": "TiN(111), with a full layer of F in the places of the next N", "series": ["Adsorption of OHx on TiN(111), with a full layer of F in the places of the next N, changing the number of H", "Adsorption of the radicals CH3, NH2, OH and F on TiN(111), with a full layer of F in the places of the next N, changing the element", "Adsorption of OH on TiN(111), changing how the surface is ended"], "definition": "The energy of the slab with one adsorbate, less those of the relaxed clean slab and the free adsorbate, so that a negative one means binding. It has no zero-point, thermal or spin–orbit term.", "method": "Plane-wave PAW DFT, with a dipole correction and Gaussian smearing of 0.2 eV, extrapolated to none. r²SCAN+rVV10 relaxed the slabs at a cutoff of 570 eV with a shifted 2×2 mesh, and their energies are single points with a shifted 3×3 mesh. rev-vdW-DF2, vdW-DF2 and RPBE each relaxed the lowest structure and its references again, with no search of its own (so a looser form may be lower in it) and with the slab scaled to its own lattice, at 510 eV (570 for vdW-DF2). The free adsorbate is in a box, at Γ with 0.01 eV of smearing. The DFT code's cutoffs are the middle of a smooth edge, and its single points have its search for lower electronic states. The slab's runs have no spin, and that with the adsorbate was tested for a magnetic state.", "slab": "The slab was cut from the bulk crystal, with 7 atomic layers, of which 4 are Ti. The lowest 3 are held at the bulk's places. A held layer of O covers its back. Its cell has 48 Ti, 36 N, 12 F and 12 O, and one adsorbate on one side, which is 1.08 per nm².", "search": "The learned potential PET-MAD with D3 and another learned potential proposed poses from 208 starts and 24 further moves. DFT took a few steps in 11 trials, and went on to relax 6. The search was for the whole molecule, and didn't look for its reactions, whose products may lie much lower. Starts were put in contact, so a barrier may lie between the gas and a structure here.", "known_errors": "This sort of face wasn't checked against measurements. On others r²SCAN+rVV10 mostly bound small adsorbates too strongly, with mean errors of 23% for atoms, radicals and CO on bare metals, 31% for other molecules there and 41% on bare conducting compounds. Against the RPA on its own structures, on Cu, Ru, Mo and TiN, r²SCAN+rVV10 bound molecules more strongly by 0.42 eV on average (44%, in 38 cases), and atoms and radicals by 0.45 eV (12%, in 17). rev-vdW-DF2 did so by 21% and 13%. In 70 random cases, two searches that were at least as thorough as this one differed by over 0.05 eV in five (by up to 1.2 eV, or about 50%), and in a sixth only one of them found a minimum with the molecule whole. So a lower structure is missed in a few per cent or more. In 25 cases, 1.3 to 2 times the area moved the energy by 0.02 eV on average (1%), and 0.19 at most. On ten metallic faces two more held layers moved CO's and O's energies by 0.06 eV on average (2%), and by 0.13 at most.", "notes": ["The full, ordered layer is an idealised ending."], "adsorption_energy_eV": {"r²SCAN+rVV10": -3.42, "rev-vdW-DF2": -3.24, "vdW-DF2": -3.04, "RPBE": -2.55}, "agreement": "The 4 functionals agree on the sign. They span 0.87 eV, or 25% of r²SCAN+rVV10's value.", "lower_product_from_another_start": {"about": "So in r²SCAN+rVV10 the whole adsorbate is at best metastable. The barrier to this wasn't calculated and may be high, and other products may lie lower.", "binding": "It is split into O (bonded to the surface's Ti) and HF (with F from the slab, with no bond to the surface). Within the adsorbate 1 O–H bond opened. Within the slab 3 Ti–F bonds opened.", "energy_from_the_same_zero_eV": {"r²SCAN+rVV10": -3.78, "rev-vdW-DF2": -3.86, "vdW-DF2": -3.52, "RPBE": -3.5}}, "in_r²SCAN+rVV10": {"geometry": {"about": "A bond here is a distance within 0.4 Å of the sum of two covalent radii, or 0.3 Å with H.", "binding": "Its O is bonded to 3 Ti of the surface, in a hollow with no atom of the next layer beneath it. Within the slab 4 Ti–F bonds opened and 2 Ti–F bonds formed.", "bonds_to_the_surface": {"adsorbate O to surface Ti (which had 3 F and 3 N among its neighbours)": {"ang": [2.11, 2.11, 2.12], "bond_index_ICOBI": [0.35, 0.35, 0.34]}}, "height_of_its_lowest_O_over_the_outermost_F_ang": 0.03, "its_most_changed_bonds_free_and_adsorbed_ang": {"O–H": [[0.973, 0.965]]}, "largest_move_in_the_slab_but_for_H_ang": {"F": 2.93}, "shortest_distance_to_its_periodic_images_ang": 10.35}, "parts_of_the_energy_eV": {"straining_the_slab": 2.46, "straining_the_adsorbate": 0.01, "joining_the_two_in_those_shapes": -5.89}, "rVV10's_term_within_the_whole_eV": -0.16, "bader_charges_e": {"net_on_the_adsorbate's_atoms": -0.7, "at_its_closest_bonds_before_and_after": {"adsorbate O": [-0.56, -1.32], "surface Ti (which had 3 F and 3 N among its neighbours)": [1.79, 1.81]}}, "dipole_of_the_free_adsorbate_debye": 1.64, "work_function_clean_and_covered_eV": [4.33, 4.3], "d_band_centre_of_the_clean_site_from_the_fermi_level_eV": {"Ti": 0.66}, "moments_muB": {"free_adsorbate": 1.0, "clean_slab": 0.0, "slab_with_the_adsorbate": 0.0, "of_which_on_the_adsorbate_by_hirshfeld": 0.0}, "vibrations": {"about": "Harmonic and unscaled. The slab is fixed but for atoms bonded to the adsorbate (unless 6.5 or more times as heavy as their partner), so some modes are partly the slab's. The zero-point change is with all of it fixed. The adsorbed list has only modes with over 12% of their kinetic energy on the adsorbate. Modes against the surface are rough, and those under 100 cm⁻¹ aren't listed.", "free_per_cm": [3716], "adsorbed_per_cm": [3754, 655, 625, 528, 360, 348, 307, 236, 217, 190], "change_of_zero_point_energy_on_adsorption_eV": 0.15}, "other_relaxed_structures": [{"binding": "Its O is bonded to 3 Ti of the surface, in a hollow with no atom of the next layer beneath it. Within the slab 4 Ti–F bonds opened and 2 Ti–F bonds formed.", "closest_bonds": ["adsorbate O to surface Ti (which had 3 F and 3 N among its neighbours), 2.03 Å", "adsorbate O to surface Ti (which had 3 F and 3 N among its neighbours), 2.11 Å"], "energy_from_the_same_zero_eV": -3.32}, {"binding": "Its O is bonded to 3 Ti of the surface, in a hollow with an atom of the next layer beneath it. Within the slab 2 Ti–F bonds opened.", "closest_bonds": ["adsorbate O to surface Ti (which had 3 F and 3 N among its neighbours), 1.99 Å", "adsorbate O to surface Ti (which had 3 F and 3 N among its neighbours), 2.09 Å"], "energy_from_the_same_zero_eV": -3.13}], "structure": {"about": "In Å, from the slab's nearest atom, with z along the outward normal.", "cell_ang": [[10.347, 0.0, 0.0], [-5.174, 8.961, 0.0], [0.0, 0.0, 26.0]], "adsorbate": ["O 1.65 0.04 1.31", "H 1.67 0.08 2.27"], "nearest_atoms_of_the_slab": ["Ti 0.00 0.00 0.00", "Ti 2.45 -1.40 0.00", "Ti 2.52 1.50 0.04", "F 3.65 2.15 1.51", "F -0.78 -1.58 1.20", "N 0.78 1.54 -1.08", "F -0.89 1.58 1.16", "N 3.38 0.02 -1.12", "F 1.68 -2.95 1.21", "F 4.24 -1.48 1.19", "N 0.78 -1.47 -1.15", "F 1.47 3.11 1.19", "Ti 1.65 0.01 -2.34", "Ti 5.09 -0.01 -0.05", "Ti -0.02 -2.98 -0.05", "Ti -0.13 3.08 -0.05", "F 5.76 1.19 1.37"]}}, "as_the_other_functionals_relaxed_it": {"rev-vdW-DF2": {"lattice_longer_by_percent": 0.1, "bond_from_its_O_to_Ti_ang": 2.11}, "vdW-DF2": {"lattice_longer_by_percent": 2.5, "bond_from_its_O_to_Ti_ang": 2.15}, "RPBE": {"lattice_longer_by_percent": 1.2, "bond_from_its_O_to_Ti_ang": 2.13}}, "orbital_levels_from_the_vacuum_eV": {"about": "An empty level within 1.2 eV of the vacuum is left out.", "r²SCAN+rVV10": {"free_adsorbate": {"highest_filled": -7.69, "lowest_empty": -5.34}}}, "runs_below": "They are those on the slab with its adsorbate, and any that ran out of memory. The references' had like inputs, and are left out with their warnings. The first steps were stopped after six on purpose, which the DFT code can call a failure.", "run_times": ["relaxations with a learned potential, and not DFT (110 atoms): 10 s on one shared H100.", "search for poses with the learned potential PET-MAD-S 1.6.0 and D3 (110 atoms): 464 s on 16 vCPUs (Intel Xeon).", "r²SCAN+rVV10 first steps from several poses in the DFT code, 4 runs (110 atoms): 124 to 1,409 s each on 8 vCPUs (AMD EPYC, Intel Xeon).", "r²SCAN+rVV10 relaxation, 3 runs (110 atoms): 120 to 438 s each on 8 vCPUs (AMD EPYC, Intel Xeon).", "r²SCAN+rVV10 forces at displaced structures, for vibrations, in the DFT code (110 atoms): 4,624 s on 8 vCPUs (Intel Xeon).", "r²SCAN+rVV10 single point (110 atoms): 1,241 s on 16 vCPUs (Intel Xeon).", "r²SCAN+rVV10 single point, 3 runs (110 atoms): 367 to 1,191 s each on 8 vCPUs (AMD EPYC, Intel Xeon).", "rev-vdW-DF2 relaxation, 2 runs (110 atoms): 129 to 472 s each on 8 vCPUs (AMD EPYC, Intel Xeon).", "rev-vdW-DF2 single point, 2 runs (110 atoms): 90 to 224 s each on 8 vCPUs (AMD EPYC, Intel Xeon).", "vdW-DF2 relaxation, 2 runs (110 atoms): 176 to 298 s each on 8 vCPUs (AMD EPYC).", "vdW-DF2 single point, 2 runs (110 atoms): 124 to 173 s each on 8 vCPUs (AMD EPYC, Intel Xeon).", "RPBE relaxation, 2 runs (110 atoms): 201 to 264 s each on 8 vCPUs (AMD EPYC, Intel Xeon).", "RPBE single point, 2 runs (110 atoms): 93 to 140 s each on 8 vCPUs (AMD EPYC, Intel Xeon)."]}